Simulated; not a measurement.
{"formula": "Mn3ZnGa2", "space_group": "P4/mmm", "property": "magnetic ground state among collinear orders", "method": {"name": "r²SCAN", "program": "dft", "known_error": "On metals of V to Ni other than oxides and halides in our tests, it told rightly whether a magnet has a net moment or is an antiferromagnet in 82 of 96, made strong magnets' net moments 14% too large on average, and gave moments to 13 of 22 that have no magnetic order. Its competing phases and elements may have used any of our builds. Put on one zero, their energies agreed within 0.13 meV per atom in nine of ten, but about one magnetic run in fifty ended in another state."}, "notes": ["The moments are spins alone, and a site's is that within a sphere whose radius is about 0.4 of its atom's shortest bond.", "A label such as Mn1 counts that element's sites, in the structure's order.", "Moments that are too large can reverse the polarisation's sign, as they do in iron.", "In our tests r²SCAN made most magnetic metals' net moments too large, a few by over half. A weak moment can be several times too large, and even a large one may not be real.", "r²SCAN's large moments on Mn made several metals' volumes over 5% too large in our tests."], "caution": "Some of these results are doubtful; see the notes after them.", "values": {"magnetic_order": "ferrimagnetic", "kind_of_order_is_decided_in_this_method": true, "net_moment_μB_per_formula_unit": 3.48, "magnetisation_T": 0.48, "site_moments_μB": {"Mn1": -3.45, "Mn2": 3.51, "Zn": -0.11}, "spin_polarisation_at_fermi_level_percent": -9, "list_of_orders": [{"order": "the ground state's order (spins opposed in none of the Mn1–Mn1 pairs at 2.70 Å, none of the Mn2–Mn2 pairs at 3.73 Å and all of the Mn1–Mn2 pairs at 3.73 Å)", "energy_meV_per_magnetic_atom": -20}, {"order": "spins opposed in none of the Mn1–Mn1 pairs at 2.70 Å, all of the Mn2–Mn2 pairs at 3.73 Å and all of the Mn1–Mn2 pairs at 3.73 Å", "energy_meV_per_magnetic_atom": -10.2}, {"order": "parallel spins", "energy_meV_per_magnetic_atom": 0}, {"order": "spins opposed in all of the Mn1–Mn1 pairs at 2.70 Å, all of the Mn2–Mn2 pairs at 3.73 Å and none of the Mn1–Mn2 pairs at 3.73 Å", "energy_meV_per_magnetic_atom": 30}]}, "structure": {"cell": {"a": 2.796, "c": 10.811}, "sites": [["Mn", "1a", 0, 0, 0], ["Mn", "2g", 0, 0, 0.3331], ["Zn", "1d", 0.5, 0.5, 0.5], ["Ga", "2h", 0.5, 0.5, 0.1674]], "relaxed_in": "r²SCAN", "starting_structure": "a calculated one from the Alexandria database"}, "ground_state": {"method": "r²SCAN", "program": "dft", "energy_above_hull_meV_per_atom": 26}, "notes_on_the_results": {"notes": ["By their coarse meshes of k-points, the list's energies can be several meV off.", "The polarisation is averaged over about 0.1 eV, and is negative since it favours the minority spin.", "Spins are parallel out to 2.80 Å, and opposed in all of the Mn1–Mn2 pairs at 3.60 Å and in none of the Mn2–Mn2 pairs at 3.61 Å.", "This is the lowest state found from 13 collinear starts. The list's distances and energies, per Mn, are from rougher runs with fewer k-points, on the structure relaxed from parallel spins. With the two compared states relaxed and with the full k-points, this state lies 44 meV per Mn below parallel spins. The list leaves out further states, from +6.9 up.", "This order ends lower than in the list, after a relaxation that strains the crystal by up to 3.5%."]}}